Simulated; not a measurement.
{"formula": "RbNbO(AsO4)Cl", "space_group": "P4/nmm", "property": "refractive index and optical absorption", "method": {"name": "r²SCAN by independent particles, moved to HSE06's gap, without excitons, local fields, phonons or spin–orbit coupling", "program": "dft", "known_error": "In our tests on 54 crystals with direct gaps over 1.2 eV, it missed the refractive index measured below the gap by 3% on average, while Abbe numbers were about a quarter too high, and absorption near the edge was often only half the measured."}, "notes": ["The onsets share the error of HSE06's gap. In our tests on 35 oxides of early transition metals to which it gave over 4 eV, HSE06's gap was always wider than the measured one, mostly an edge of absorption, by 1.0 eV on average.", "The remaining notes are on the crystal's structure and ground state.", "In a wide-gap oxide of Ti, V, Nb, Ta, Mo or W, the gap in r²SCAN is typically 0 to 15% below the measured edge of absorption, by our tests."], "values": {"refractive_index_at_long_wavelengths": 1.73, "electronic_permittivity": 3.0, "refractive_index_at_589_nm": 1.76, "refractive_index_at_589_nm_by_polarisation": {"across c": 1.72, "along c": 1.83}, "birefringence_at_long_wavelengths": 0.104, "birefringence_at_589_nm": 0.11, "abbe_number": 35, "onset_of_direct_absorption_at_1_per_μm_eV": 5.0, "onset_above_band_gap_eV": 0.19, "onset_of_direct_absorption_at_10_per_μm_eV": 5.48, "direct_absorption_at_589_nm_per_μm": 0, "efficiency_of_an_ideal_solar_cell_0.5_μm_thick_by_direct_absorption_percent": 0.0}, "structure": {"origin_choice": 2, "cell": {"a": 6.685, "c": 7.773}, "sites": [["Rb", "2a", 0.75, 0.25, 0], ["Nb", "2c", 0.25, 0.25, 0.4003], ["As", "2b", 0.75, 0.25, 0.5], ["O", "2c", 0.25, 0.25, 0.6199], ["O", "8i", 0.25, 0.5523, 0.3658], ["Cl", "2c", 0.25, 0.25, 0.0556]], "relaxed_in": "r²SCAN", "starting_structure": "a calculated one from the Materials Project"}, "ground_state": {"method": "r²SCAN", "program": "dft", "energy_above_hull_meV_per_atom": 10, "magnetic_order": "none"}, "notes_on_the_results": {"notes": ["Every transition is moved up by 1.07 eV, which makes the least direct gap 4.83 eV, as in HSE06. The band gap in HSE06 is 4.81 eV, and without phonons nothing is absorbed between the two.", "The transition across r²SCAN's least direct gap, at M, is weak: its Kane energy 2|p|²/m is 0.08 eV, as a mean over polarisations (0.00 across c and 0.23 along c). Several states lie at each end, and the Kane energy is summed over those at one end. The first transition at that point whose mean Kane energy is 1 eV or more lies 1.15 eV higher.", "Some polarisation reaches 1 per μm at 4.86 eV, and at 5.00 eV all of them do, a spread of 0.14 eV. By axis, it is first reached at 5.00 eV across c and 4.86 eV along c. In between, the strongest absorption falls back to 0.98 per μm, at 4.98 eV.", "Up to 12 eV, the mean ε₂, smoothed, has 5 peaks, of which the lowest in energy and the most prominent are 1.8 at 5.8 eV, 3.1 at 6.9 eV, 3.0 at 8.3 eV and 4.3 at 10.6 eV."]}, "run_times": {"this_property": ["HSE06 single point with band energies (18 atoms, 3×3×3 k-mesh, bands at 7 k-points): 24 s on 16 vCPUs (AMD EPYC).", "r²SCAN single point with independent-particle optics, 2 runs (18 atoms, 54 k-points): 13 s (1 k-point for the optics, 47 empty bands) and 4.5 min (78 empty bands) on 4 vCPUs (AMD EPYC).", "Together these used 25 vCPU-minutes."]}}